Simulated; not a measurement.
{"formula": "LaRhSb", "space_group": "I4_1md", "property": "electric field gradients and quadrupole couplings", "method": {"name": "r²SCAN+rVV10", "program": "dft", "known_error": "In our tests on 74 crystals, 83 quadrupole couplings of various elements lay typically 10% from the measured ones, and within 25% four times in five, though small ones can be far off."}, "notes": ["The gradients are for atoms at rest. Vzz is the tensor's principal value of largest size. A coupling is the size of eQVzz/h, for the isotope's tabulated quadrupole moment Q (Stone, IAEA, INDC(NDS)-0833, 2021).", "Spin–orbit coupling is left out, which can move the gradients at and beside Sb. In our tests it moved some heavy elements' by next to nothing, and Bi's in Bi₂Se₃ by over half."], "caution": "Some of these results are doubtful; see the notes after them.", "structure": {"cell": {"a": 4.266, "c": 16.386}, "sites": [["La", "4a", 0, 0, 0], ["Rh", "4a", 0, 0, 0.4322], ["Sb", "4a", 0, 0, 0.5906]], "relaxed_in": "r²SCAN+rVV10", "starting_structure": "a calculated one from the Alexandria database"}, "values": {"sites": {"La": {"Vzz_1e21_V_per_m2": -7.38, "asymmetry": 0.36, "isotope": "139La", "quadrupole_coupling_size_MHz": 36.7, "highest_NQR_line_MHz": 7.77}, "Rh": {"Vzz_1e21_V_per_m2": 11.4, "asymmetry": 0.49}, "Sb": {"Vzz_1e21_V_per_m2": 3.35, "asymmetry": 0.77, "Vzz_axis": "at right angles to c", "isotope": "121Sb", "quadrupole_coupling_size_MHz": 43.9, "highest_NQR_line_MHz": 12.1}}}, "ground_state": {"method": "r²SCAN+rVV10", "program": "dft", "energy_above_hull_meV_per_atom": 19, "magnetic_order": "none"}, "notes_on_the_results": {"notes": ["By Löwdin's projections, Sb's p orbital along the axis of Vzz holds 1.17 electrons, and the two across it 1.23 each on average. These counts move charge from anions to cations, so they compare only between sites with like neighbours, and to about 0.03 electron. In our tests an imbalance of under 0.2 electron followed the gradient poorly.", "At La and Rh, a coarser mesh of k-points may change the gradient by up to a quarter, or by 0.04 × 10²¹ V/m² where it is small.", "The remaining notes are on the crystal's structure and ground state.", "The crystal lies 19 meV per atom above another structure of this formula, one from the Materials Project in space group Pnma."]}, "run_times": {"this_property": ["r²SCAN+rVV10 single point with electric field gradients, 2 runs (6 atoms): 13 s (1,600 k-points) and 17 s (2,700 k-points) on 16 vCPUs (Intel Xeon).", "r²SCAN+rVV10 single point (6 atoms, 576 k-points): 42 s on 4 vCPUs (Intel Xeon).", "Together these used 11 vCPU-minutes."]}}